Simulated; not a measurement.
{"formula": "AlVW2O8", "space_group": "P2/c", "property": "surface energy and band edges", "of": {"face": "(1 1 1)", "terminations": ["half a plane of O, with 2 O at 0.74 Å, half a plane of O at 1.10 Å and 2 O at 1.32 Å beneath it as cut", "half a plane of O, with 2 O at 0.74 Å, half a plane of O at 1.10 Å and 2 O at 1.32 Å beneath it as cut"]}, "method": {"name": "r²SCAN+U (U = 1 eV on V and 3 eV on W) on a slab", "program": "dft"}, "notes": ["The cut isn't flat, but goes round some atoms.", "The slab's two sides end in the same planes, but their atoms may lie differently, so its energy and stress are their means, and any pair of numbers has one for each.", "In the slab, the orbitals that have a U started from the crystal's own filling. The free atoms were slightly shaken. The outer ions' other fillings weren't searched, and one may lie lower.", "The slab is bare and stoichiometric. A learned potential (PET-OMat) chose its cut and starting positions, from which r²SCAN+U relaxed it.", "The values leave out spin–orbit coupling.", "The remaining notes are on the crystal's structure and ground state.", "The gap in r²SCAN+U may be too narrow, but a U on Mo or W can also open a gap in a crystal that is really a metal.", "The magnetic orders were compared without spin–orbit coupling, which is strong on W, and can change which is lowest.", "r²SCAN+U can choose the wrong magnetic order, or give one to a crystal that really has none."], "caution": "Some of these results are doubtful; see the notes after them.", "values": {"mean_surface_energy_J_per_m2": null, "ionisation_energy_eV": null, "electron_affinity_eV": null}, "structure": {"cell": {"a": 5.037, "b": 5.452, "c": 10.363, "beta": 118.65}, "sites": [["Al", "2e", 0, 0.1558, 0.25], ["V", "2f", 0.5, 0.8564, 0.25], ["W", "4g", 0.2582, 0.3354, 0.002], ["O", "4g", 0.2007, 0.3754, 0.6066], ["O", "4g", 0.2121, 0.1268, 0.1416], ["O", "4g", 0.2627, 0.12, 0.866], ["O", "4g", 0.297, 0.3752, 0.3792]], "relaxed_in": "r²SCAN+U (U = 1 eV on V and 3 eV on W)", "starting_structure": "a calculated one from the Materials Project", "slab": {"atoms": 192, "thickness_A": 11.5, "surface_cell": {"a": 13.52, "b": 14.2, "gamma": 115.3}}}, "ground_state": {"method": "r²SCAN+U", "program": "dft", "energy_above_hull_meV_per_atom": 38, "magnetic_order": "antiferromagnetic"}, "notes_on_the_results": {"notes": ["Those differ slightly, which adds to the error of any difference between the runs, and can by itself fail a check.", "The slab, or the cell that it's set against, may not have kept the crystal's state of spins and orbitals. So its figures are unreliable, and none is given as a value.", "The cut breaks 6.9 Al–O (1.88 to 1.98 Å), 4.6 V–O (1.98 to 1.99 Å) and 4.6 W–O (2.04 to 2.09 Å) bonds per nm², for the two new faces together.", "The remaining notes are on the crystal's structure and ground state.", "A U works against bonds between atoms of Mo or W, and favours moments in their place. In this crystal, atoms of Mo or W have moments, and their polyhedra share edges or faces. Not all such neighbours really bond. But if these do, their moments, their couplings and the gap may be false, and a form with shorter bonds may be more stable. An oxide may also seem much more stable than it is: of 36 with such moments, the U lowered the energy above the hull in 28, and by over 100 meV per atom in 11."], "on_the_method": {"known_error": "None applies, since it gives no value."}}, "run_times": {"this_property": ["The learned potential PET-OMat, first guess at the structure, which DFT may not use (48 atoms): 13 s on 4 vCPUs (AMD EPYC).", "The learned potential PET-OMat, screening and relaxations of candidate slabs, 4 runs: from 2.0 min (at most 96 atoms, 1 face) to 14 min (at most 200 atoms, 10 faces) on 16 vCPUs, summing to 24 min.", "r²SCAN+U relaxation in a fixed cell, 3 runs (4 k-points, spin-polarised, cell with vacuum): from 19 min (192 atoms, 11 steps) to 29 min (192 atoms, 20 steps) on 32 vCPUs (Intel Xeon), summing to 73 min.", "r²SCAN+U relaxation in a fixed cell, 8 runs (spin-polarised): from 1.8 min (48 atoms, 24 k-points, 6 steps) to 22 min (96 atoms, 8 k-points, cell with vacuum, 12 steps) on 16 vCPUs (Intel Xeon), summing to 54 min.", "r²SCAN+U single point, 14 runs (spin-polarised): from 14 s (48 atoms, 36 k-points) to 20 min (288 atoms, 6 k-points, cell with vacuum) on 16 vCPUs (Intel Xeon), summing to 68 min.", "r²SCAN+U single point with band energies (288 atoms, 6 k-points, bands at 14 k-points, spin-polarised, cell with vacuum): 31 min on 32 vCPUs (Intel Xeon).", "r²SCAN+U single point with band energies, 2 runs (spin-polarised): 13 s (48 atoms, 16 k-points, bands at 1 k-point) and 7.1 min (96 atoms, 24 k-points, bands at 22 k-points, cell with vacuum) on 16 vCPUs (Intel Xeon).", "HSE06 single point, 2 runs (48 atoms, 16 k-points, spin-polarised): 2.2 to 3.5 min each on 16 vCPUs (Intel Xeon).", "PBEsol+U single point, 2 runs (48 atoms, 6 k-points, spin-polarised): 15 to 22 s each on 4 vCPUs (AMD EPYC).", "PBEsol+U search for the lowest filling of the orbitals (48 atoms, 6 k-points, spin-polarised, light settings): 4.9 min on 4 vCPUs (AMD EPYC).", "HSE06 single point, out of memory (192 atoms, 4 k-points, spin-polarised, cell with vacuum): 2.8 min on 16 vCPUs (Intel Xeon).", "HSE06 single point (48 atoms, 8 k-points, spin-polarised, cell with vacuum): 94 min on 16 vCPUs (Intel Xeon).", "Together these used 124 vCPU-hours.", "These runs were for 4 cuts of its faces together."]}}